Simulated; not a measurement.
{"film": "amorphous In–Ga–Zn oxide (In:Ga:Zn = 10:1:1)", "defect": "one added O", "series": "Added O atoms in amorphous In–Ga–Zn oxide (In:Ga:Zn = 10:1:1), from site to site", "method": "Plane-wave PAW DFT in our DFT code, at the one k-point (¼, ¼, ¼) and at the film's own fixed lattice. r²SCAN found the structures, with the middle of a smooth cutoff at 330 eV in the searches and then at 540 eV. HSE06, DD-PBE0 and HISS are single points at those structures, at 510 eV. DD-PBE0 has 1/ε∞ = 0.25 of exact exchange, by the film's calculated ε∞, and HISS is a double range-separated hybrid. An even number of electrons was relaxed without spin, and then tested for a lower magnetic state in r²SCAN, but in the hybrids only at a peroxide's saddles with a narrow gap. \"HSE06, relaxed\" is no single point, but has each structure converged again in HSE06. At each charge DFT relaxed starting structures about the site. Where a first round of those gave a form of the wanted sort, with an even number of electrons, a learned potential proposed more. The lowest form of that sort was taken, which needn't be the lowest in the cell. Where hops were searched, it then settled, step by step, into any lower minimum that it reaches with its charge kept, either over less than 0.2 eV or, if that minimum is no hop away, by a way no higher than its lowest hop. The film wasn't annealed about it. At −2 the added O is an oxide ion like the rest, and is taken to be the one that is left over when all O are matched to the perfect film's sites by the least movement. At 0 two O are bonded, as a peroxide. The first starts lay within about 3.5 Å of the chosen O, and were followed wherever they relaxed to. The charge −1, which has one hole within 4.2 Å of the added O, was searched from their forms. A single hole counts as trapped if two atoms have at least 0.45 of its spin in r²SCAN, by Hirshfeld's moments. r²SCAN tends to spread a hole, and to distort the film too little about it. It may find none where a hybrid would, and the hybrids' single points may bind one too weakly. That, or a missed form, would make the correlation energy U too low. So a hole was also relaxed in HSE06 directly, with the metals pushed back from one O near the defect, and the spin set there. It began from r²SCAN's lowest minimum, or from the form with no hole, and r²SCAN's starts may include its result. In \"HSE06, relaxed\", levels and comparisons between sites take the lower of the two forms, unless that hole went over 4.2 Å away. Where it's over 0.1 eV the lower, those comparisons leave out the other methods' values that involve this charge, as a film's means always do. They leave out those values in every method where HSE06's hole didn't stay at the defect, and r²SCAN's lies over 0.2 eV above one that spread or went elsewhere. A formation energy has the Fermi level at the same method's conduction edge, counts O from ½O₂ at rest, and has Kumagai and Oba's correction for a charge's images. A level (q/q′) is the Fermi level at which those charges' lowest forms tie. Unless they say otherwise, levels are counted from the same method's conduction edge in the perfect cell, with its atoms at rest, so a positive one is in the band. The valence edge is that cell's highest filled level, and a level under it means that the holes would rather be in the band. Two charges' forms may lie at different places, and what is calculated from both then includes the energy of that move. The edges are from a 2×2×2 mesh through Γ. Electrons that spread over more than a quarter of the atoms are the band's, and give no value. Atoms' charges and spins, lengths and harmonic wavenumbers are r²SCAN's, the last with all but the defect's own atoms held. A free energy adds the ideal gases, those atoms' modes and an O₂'s spin states, less the chosen O's three modes for each O of the film that those atoms include or replace, and no other change in the film's vibrations or edges. To see whether the glass itself had relaxed, each of r²SCAN's forms was undone and relaxed, which can miss a gain. A form one hop away wasn't, and may include one. It's the end of a hop that was recorded, and others may end lower. In, Ga and Zn count as bonded to O, F or N within 2.65, 2.35 and 2.5 Å, and to Cl within 0.35 more. Two anions are bonded within 2.1 Å, or 2.3 with Cl. A metal's count of O leaves out an added O₂. Its bond to O is broken or made if it passes that length by 0.15 Å on both sides. Coordinates are in Å from the middle of the defect's anions, or from the O that has most of a lone hole, as are a form's distances to the chosen site and to other forms. The film's change leaves out any atom that is added or taken out, with its bonds.", "film's_making": "The film is modelled by 7 cubic, periodic and stoichiometric cells of 177 atoms, with no surface and no hydrogen of their own. A learned potential cooled each from a melt, at 30 K/ps from 1,900 to 700 K, at no pressure. Most compositions were cooled more slowly, but those like this one then tend to crystallise. 1 more of this film's cells was dropped for beginning to crystallise. r²SCAN relaxed the cells to zero pressure, though a cube keeps a shear stress of about 1 GPa, and aged them: it put a vacancy (neutral, and +2) or a proton at each O, or a hydride beside each metal atom, relaxed, undid that and relaxed again, and kept any form that was over 0.04 eV lower with no O–O or metal–metal bond. A wider search can still find lower ones. A sputtered or ALD film isn't made so, and its structure may differ.", "known_errors": "At 30 sites of ten such defects in three compositions, r²SCAN's search was repeated with up to twice the starts and other random shakes. Of their 55 forms, 51 kept their energy within 0.05 eV. The other four differed by 0.3 to 0.5 eV (20 to 35% of r²SCAN's mean gap), two each way, so a search can miss a lower form. In cells four times as large, relaxed again in r²SCAN at the lower cutoff and with no new search, 55 formation energies moved by 0.13 eV, and 39 levels by 0.12 (root mean squares; both about 9% of that gap). Those of charged added O, of two holes and of two trapped electrons moved by up to 0.5. At the same structures, 16 r²SCAN levels differed in VASP by 0.04 eV, and 47 formation energies by 0.08 (root mean squares; 3 and 6% of that gap). From each method's conduction edge, 27 two-electron levels of added O, and of N, F or Cl in an O's place, lay on average 0.60 eV higher in r²SCAN than in the RPA with G₀W₀'s edge, and 0.42 higher in HSE06 (20 and 14% of G₀W₀'s gap). DD-PBE0's and HISS's differed from the RPA's by 2 and 4% of it (root mean squares).", "lab_check": "No energy or level of this defect in an amorphous film was compared with a measurement, so those and their trends with composition are unchecked. We found no sound measured energy of a peroxide of In, Ga or Zn. In crystals, the enthalpies of making Li₂O₂, SrO₂ and BaO₂ from their metals' oxides and O₂ were compared with measured ones, at 298 K and with r²SCAN's harmonic modes. HSE06's were too high by 0.29 eV for each added O (a root mean square; 49% of their size), which misses our bar of 0.2 eV, DD-PBE0's by 49%, HISS's by 41% and r²SCAN's by 27%. HSE06's changes between metals were off by 17% of the measured changes, within our bar of 50%. HSE06's gap of amorphous InGaZnO₄ is 21% under measured ones, and DD-PBE0's and HISS's are 8 to 9% over.", "cell": {"atoms": "In60 Ga6 Zn6 O105", "side_Å": 13.35, "film's_density_g/cm³": 6.57}, "site": "cell 5, site 167, an O that was chosen at random, apart from its cell's others", "cell's_gap_eV": {"r²SCAN": 0.99, "HSE06": 2.01, "DD-PBE0": 2.7, "HISS": 2.91, "HSE06, relaxed": 2.12}, "calculated_static_permittivity_in_the_correction": 14.6, "charges": [{"charge": "0", "starting_structures": "48", "it_is": "a peroxide ion", "bonds": ["O–O at 1.494 Å"], "its_anions": [{"atom": "O", "its_metals_(and_how_many_O_each_has)": "Zn at 2.00 Å (5 O), In at 2.14 Å (5 O)", "Bader_charge_e": -0.72}, {"atom": "O", "its_metals_(and_how_many_O_each_has)": "In at 2.17 Å (6 O), In at 2.41 Å (5 O)", "Bader_charge_e": -0.69}], "from_the_chosen_site_Å": 2.67, "film's_change": {"furthest_move": "In by 0.43 Å", "bonds_broken": "1 In–O", "bonds_made": "1 In–O"}, "its_own_atoms'_wavenumbers_cm⁻¹": [858, 485, 408, 338, 287, 209], "highest_filled_Kohn–Sham_level,_where_it's_over_the_valence_edge_and_lies_at_the_defect,_from_the_conduction_edge_eV": {"HSE06, relaxed": -1.93}, "to_add_for_a_free_energy_eV": {"against": "0.2 bar of O₂"}}, {"charge": "−1", "starting_structures": "9, of which 6 trapped their charge on other atoms", "its_anions": [{"atom": "O", "its_metals_(and_how_many_O_each_has)": "In at 2.28 Å (6 O), In at 2.36 Å (6 O), In at 2.47 Å (6 O)", "Bader_charge_e": -0.82, "spin": 0.8}], "atoms_with_at_least_0.1_of_the_hole's_spin": [{"atom": "O", "its_metals_(and_how_many_O_each_has)": "In at 2.28 Å (6 O), In at 2.36 Å (6 O), In at 2.47 Å (6 O)", "Bader_charge_e": -0.82, "spin": 0.8, "is_the_defect's_own_atom": true}, {"atom": "O", "its_metals_(and_how_many_O_each_has)": "Ga at 1.91 Å (4 O), In at 2.14 Å (6 O), In at 2.21 Å (6 O)", "Bader_charge_e": -1.25, "spin": 0.12, "from_the_first_Å": 2.62, "is_the_defect's_own_atom": false}], "from_the_chosen_site_Å": 5.03, "film's_change": {"furthest_move": "In by 0.68 Å", "move_over_0.5_Å": "1 In", "bonds_broken": "1 In–O", "bonds_made": "2 In–O"}, "of_which_the_images'_correction_in_r²SCAN_eV": 0.06, "the_hole_as_it_relaxed_in_HSE06_directly,_with_that_method's_lengths_and_spins": {"its_anions": [{"atom": "O", "its_metals_(and_how_many_O_each_has)": "In at 2.27 Å (6 O), In at 2.37 Å (6 O), In at 2.54 Å (6 O)", "spin": 0.87}], "atoms_with_at_least_0.1_of_the_hole's_spin": [{"atom": "O", "its_metals_(and_how_many_O_each_has)": "In at 2.27 Å (6 O), In at 2.37 Å (6 O), In at 2.54 Å (6 O)", "spin": 0.87, "is_the_defect's_own_atom": true}], "from_the_chosen_site_Å": 5.02, "from_the_other_charges'_forms_Å": {"0": 7.3, "−2": 0.3}, "film's_change": {"furthest_move": "In by 0.74 Å", "move_over_0.5_Å": "1 In", "bonds_broken": "2 In–O and 2 Zn–O", "bonds_made": "2 In–O"}}}, {"charge": "−2", "starting_structures": "39", "it_is": "an oxide ion", "its_anions": [{"atom": "O", "its_metals_(and_how_many_O_each_has)": "Zn at 2.03 Å (5 O), In at 2.18 Å (6 O), In at 2.35 Å (6 O), In at 2.35 Å (6 O)", "Bader_charge_e": -1.3}], "from_the_chosen_site_Å": 5.04, "film's_change": {"furthest_move": "Zn by 0.81 Å", "move_over_0.5_Å": "1 Zn, 1 In and 1 O", "bonds_broken": "1 In–O and 2 Zn–O", "bonds_made": "2 In–O"}, "its_own_atoms'_wavenumbers_cm⁻¹": [442, 422, 293], "of_which_the_images'_correction_in_r²SCAN_eV": 0.29, "to_add_for_a_free_energy_eV": {"against": "0.2 bar of O₂", "100 °C": 0.37}}], "between_the_charges'_forms_in_r²SCAN_Å": {"0 and −1": 7.4, "0 and −2": 7.3, "−1 and −2": 0.3}, "levels_from_the_conduction_edge_eV": {"(0/−2)": {"r²SCAN": -0.48, "HSE06": -0.58, "DD-PBE0": -0.89, "HISS": -1.03, "HSE06, relaxed": -0.63}, "(0/−1)": {"r²SCAN": -0.25, "HSE06": -0.21, "DD-PBE0": -0.52, "HISS": -0.75, "HSE06, relaxed": -0.28}}, "those_levels_over_the_valence_edge_eV": {"(0/−2)": {"r²SCAN": 0.51, "HSE06": 1.43, "DD-PBE0": 1.81, "HISS": 1.88, "HSE06, relaxed": 1.49}, "(0/−1)": {"r²SCAN": 0.74, "HSE06": 1.8, "DD-PBE0": 2.18, "HISS": 2.16, "HSE06, relaxed": 1.83}}, "stablest_of_these_charges_at_the_conduction_edge,_before_any_hop": {"r²SCAN": "−2", "HSE06": "−2", "DD-PBE0": "−2", "HISS": "−2", "HSE06, relaxed": "−2"}, "those_methods_agree_on_it": true, "notes": ["At charge −1, r²SCAN's search also reached a form that is 0.22 eV lower, but isn't counted, as it traps its charge on other atoms."], "note_on_the_runs": "A run of rough relaxations has up to four, with the time of all and the steps of the longest.", "run_times": ["rough r²SCAN relaxations of a search, in our DFT code, 36 runs (177 to 178 atoms): 119 to 2,809 s each on 4 vCPUs (AMD EPYC, Intel Xeon).", "relaxations with a learned potential, and not DFT, 2 runs (178 atoms): 6 to 7 s each on one shared H100.", "r²SCAN relaxation and single point, in our DFT code, 6 runs (177 to 178 atoms): 343 to 740 s each on 8 vCPUs (AMD EPYC 9755, Intel Xeon).", "single points in HSE06, DD-PBE0, HISS, with the search for lower states, in our DFT code, 3 runs (178 atoms): 40 to 112 s each on one H100.", "HSE06 relaxation and single point, in our DFT code, 4 runs (178 atoms): 24 to 90 s each on one H100.", "r²SCAN force constants by finite differences, in our DFT code, 3 runs (177 to 178 atoms): 203 to 785 s each on 8 vCPUs (AMD EPYC, AMD EPYC 9755, Intel Xeon).", "the molecule O₂ in each method, in our DFT code (2 atoms): 82 s on one H200.", "rough r²SCAN relaxations of a search, in our DFT code (177 atoms): 34 s on 8 vCPUs (AMD EPYC).", "r²SCAN relaxation and single point, in our DFT code (177 atoms): 12 s on one H200.", "single points in HSE06, DD-PBE0, HISS, with the search for lower states, in our DFT code (177 atoms): 42 s on one H200.", "HSE06 relaxation and single point, in our DFT code (177 atoms): 22 s on one H200.", "single points in r²SCAN, HSE06, DD-PBE0, HISS, with the search for lower states, in our DFT code (177 atoms): 136 s on one H200.", "single points in HSE06, with the search for lower states, in our DFT code (177 atoms): 42 s on one H200."]}